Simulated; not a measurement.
{"formula": "BP", "space_group": "F-43m", "property": "phonon spectrum", "method": {"name": "harmonic phonons by finite displacements in r²SCAN", "program": "The DFT code for the forces and phonopy 4.13 for the interpolation, with our own scripts for the force constants and sums", "known_error": "In our tests of r²SCAN on insulators without moments, the highest optical frequency at Γ, without any longitudinal shift, was typically 1.3% from the measured one (91 crystals) and the entropy at 298 K 1.2% (62), with nine in ten within about 6 and 4%, but one soft polar mode was 30% too low."}, "notes": ["The force constants are from frozen waves at 29 distinct wavevectors, on a superlattice that is at least 25 Å across.", "The LO–TO splitting is from Born charges and ε∞ found by perturbation theory with r²SCAN.", "The optical frequencies at Γ are without the shift of the longitudinal modes.", "The sums over the modes are given whether or not the crystal survives to each temperature, and leave out anharmonicity and thermal expansion.", "An instability between the calculated wavevectors could be missed, as could a weak one to a uniform strain.", "The Debye temperature is that of a Debye spectrum with the same mean frequency, and can lie far from the usual one, which rests on the sound waves.", "The dispersion's lines are in the reciprocal axes of the conventional cell, and run from Γ up to the wave that doubles the primitive cell. At ζ = 0 the longitudinal modes have their shift for that direction.", "The remaining notes are on the crystal's structure and ground state.", "The gap in r²SCAN is typically 20 to 30% too narrow, by our tests."], "values": {"has_imaginary_modes": false, "highest_frequency_cm-1": 822, "optical_frequencies_at_gamma_cm-1": [818, 818, 818], "highest_longitudinal_frequency_at_gamma_cm-1": 822, "frequencies_at_zone_boundary_cm-1": {"L": [233, 233, 519, 770, 773, 773], "X": [326, 326, 541, 714, 714, 800]}, "dispersion_cm-1": {"(ζ, 0, 0)": {"ζ = 0": [0, 0, 0, 818, 818, 822], "ζ = 1/4": [142, 142, 198, 796, 796, 822], "ζ = 1/2": [247, 247, 371, 755, 755, 819], "ζ = 3/4": [307, 307, 494, 724, 724, 808], "ζ = 1": [326, 326, 541, 714, 714, 800]}, "(ζ, ζ, 0)": {"ζ = 0": [0, 0, 0, 818, 818, 822], "ζ = 1/4": [167, 202, 272, 787, 793, 809], "ζ = 1/2": [272, 364, 422, 722, 747, 795], "ζ = 3/4": [316, 418, 484, 685, 720, 795], "ζ = 1": [326, 326, 541, 714, 714, 800]}, "(ζ, ζ, ζ)": {"ζ = 0": [0, 0, 0, 818, 818, 822], "ζ = 1/8": [110, 110, 188, 807, 807, 818], "ζ = 1/4": [185, 185, 353, 788, 788, 805], "ζ = 3/8": [222, 222, 473, 776, 776, 783], "ζ = 1/2": [233, 233, 519, 770, 773, 773]}}, "density_of_states": {"bin_width_cm-1": 50, "percent_of_modes": [0, 0, 1, 2, 5, 9, 11, 7, 6, 8, 2, 0, 0, 4, 18, 23, 5]}, "mean_frequency_cm-1": 551, "mean_frequency_by_element_cm-1": {"B": 686, "P": 417}, "debye_temperature_of_the_mean_frequency_K": 1057, "widest_gap_cm-1": 133, "branch_groups": [{"branches": 3, "range_cm-1": [0, 541], "kinetic_energy_percent": {"P": 84, "B": 16}}, {"branches": 3, "range_cm-1": [674, 822], "kinetic_energy_percent": {"B": 84, "P": 16}}], "zero_point_energy_meV_per_atom": 102.5, "vibrational_free_energy_meV_per_atom": {"50 K": 102, "100 K": 102, "200 K": 99, "298 K": 92, "600 K": 41, "1000 K": -77}, "vibrational_entropy_J_per_K_mol_atoms": {"50 K": 0.1, "100 K": 0.9, "200 K": 4.9, "298 K": 9.6, "600 K": 22.4, "1000 K": 33.9}, "isochoric_heat_capacity_J_per_K_mol_atoms": {"50 K": 0.3, "100 K": 2.8, "200 K": 9.3, "298 K": 14.4, "600 K": 21.3, "1000 K": 23.5}, "isochoric_specific_heat_at_298_K_J_per_g_K": 0.69, "mean_on_site_force_constant_N_per_m": {"B": 318, "P": 371}, "rms_displacement_along_one_axis_at_298_K_Å": {"B": 0.06, "P": 0.052}, "rms_displacement_along_one_axis_at_0_K_Å": {"B": 0.051, "P": 0.039}}, "measured": ["The measured highest Raman-active phonon that isn't an LO mode is 794 cm⁻¹, at 300 K, by Raman scattering (Solozhenko et al., arXiv:1505.05714, 2015).", "A measured frequency includes anharmonicity, which a harmonic one leaves out, and a mode that the measurement doesn't see can lie higher.", "Measured: Debye temperature 985 K.", "Measured: heat capacity 29.6 J/(mol K), or 14.8 J/(K·mol of atoms) (300 K).", "Measured: heat capacity 29.6 J/(mol K) (300 K).", "Measured: heat capacity 14.8 J/(K·mol of atoms) (cubic).", "Measured: highest zone-centre phonon 794 cm⁻¹ (zinc blende, 300 K, Raman scattering).", "Measured: standard entropy 27 J/(mol K), or 13.5 J/(K·mol of atoms).", "Measured: standard entropy 26.8 J/(mol K) (zincblende, 298.15 K).", "Measured: standard entropy 6.4 cal/(mol K) (cubic, 298 K).", "Measured: zone-centre LO phonon 25 THz.", "Measured: zone-centre LO phonon 829 cm⁻¹ (zincblende).", "Measured: zone-centre LO phonon 830 cm⁻¹ (298 K)."], "structure": {"cell": {"a": 4.537}, "sites": [["B", "4a", 0, 0, 0], ["P", "4c", 0.25, 0.25, 0.25]], "relaxed_in": "r²SCAN", "starting_structure": "a measured one from the Crystallography Open Database"}, "ground_state": {"method": "r²SCAN", "program": "dft", "energy_above_hull_meV_per_atom": 0, "magnetic_order": "none"}, "notes_on_the_results": {"notes": ["The zone's boundary is listed only where a wave doubles the cell. The softest mode there has 77% of its kinetic energy on P and 23% on B, and moves the atoms mostly across the wavevector."]}, "run_times": {"this_property": ["r²SCAN single point, 6 runs: from 2 s (2 atoms, 2,048 k-points) to 13 s (4 atoms, 1,024 k-points) on 4 vCPUs (Intel Xeon), summing to 57 s.", "r²SCAN single point, 79 runs: from 6 s (8 atoms, 512 k-points) to 56 s (16 atoms, 256 k-points) on 16 vCPUs (Intel Xeon), summing to 16 min.", "r²SCAN DFPT permittivity and Born charges with their ground state (2 atoms, 7×7×7 k-mesh, 8×8×8 k-mesh for the field's response in a reduced basis): 7 s on 4 vCPUs (Intel Xeon).", "phonopy, phonon spectrum and thermal properties from given force constants (2 atoms): 9 s on 4 vCPUs (AMD EPYC).", "phonopy, phonon density of states from given force constants (2 atoms): 12 s on 4 vCPUs (AMD EPYC).", "phonopy, phonon dispersion from given force constants (2 atoms): 7 s on 4 vCPUs (AMD EPYC).", "Together these used 4.4 vCPU-hours."]}}